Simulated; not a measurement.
{"formula": "BiInIrO6", "space_group": "P-31c", "property": "dielectric response", "method": {"name": "PBEsol+U (U = 2.5 eV on Ir) perturbation theory, at 0 K", "program": "dft", "known_error": "In our tests of PBEsol on magnetic insulators, nearly all with a U, the electronic permittivity was typically 17% above the measured one (17 crystals, whose mean errors ran from 5 to 40%), and the static one typically 15% off, mostly too high, and at worst by about 43% (19, many measured at room temperature), but no tested crystal had a moment on a 4d or 5d metal."}, "notes": ["HSE06, or a U, can also open a gap in a crystal that is really a metal, and an insulator's response then doesn't apply to it.", "The remaining notes are on the crystal's structure and ground state.", "Without a U, r²SCAN can turn an insulating oxide or halide with moments into a metal.", "The magnetic orders were compared without spin–orbit coupling, which is strong on Ir, and can change which is lowest.", "r²SCAN can give a metal moments that are too large, or that the real one lacks, and can choose the wrong order."], "caution": "Some of these results are doubtful; see the notes after them.", "values": {"static_permittivity": null, "electronic_permittivity": null, "ionic_permittivity": null, "refractive_index": null, "principal_refractive_indices": null, "birefringence": null, "reflectance_below_the_gap": null, "electronic_polarisability_Å3_per_formula_unit": null, "static_permittivity_tensor": null, "electronic_permittivity_tensor": null, "born_charges_e": null, "infrared_active_frequencies_cm-1": null, "permittivity_that_each_adds": null, "other_optical_frequencies_cm-1": null, "highest_polar_longitudinal_frequency_cm-1": null}, "structure": {"cell": {"a": 5.416, "c": 9.487}, "sites": [["Bi", "2b", 0, 0, 0], ["In", "2c", "1/3", "2/3", 0.25], ["Ir", "2d", "2/3", "1/3", 0.25], ["O", "12i", 0.0308, 0.3784, 0.6357]], "relaxed_in": "r²SCAN", "starting_structure": "a calculated one from the Alexandria database"}, "ground_state": {"method": "r²SCAN", "program": "dft", "energy_above_hull_meV_per_atom": 60, "magnetic_order": "antiferromagnetic"}, "notes_on_the_results": {"notes": ["No permittivity is given. In r²SCAN the gap is under 0.3 eV, so the crystal was relaxed again in PBEsol+U, with a U of 2.5 eV on Ir. These results are for that crystal, and the structure that is given is the one from which it began. The new cell is 1.5% smaller. In PBEsol+U the crystal has no gap, so it screens a steady field completely.", "The crystal has no gap in r²SCAN, and a separate run found one of 0.66 eV in HSE06. Spin–orbit coupling, which is left out, may narrow or close this gap. In our tests on 266 insulators with bismuth, it took 0.45 eV off the gap in the median, and up to 1.7.", "The remaining notes are on the crystal's structure and ground state.", "A non-collinear magnetic order, of which none was calculated, is likely to be lower."]}, "run_times": {"this_property": ["PBEsol+U single point, 6 runs (36 atoms, 24 k-points, spin-polarised): 40 to 69 s each on 4 vCPUs (Intel Xeon), summing to 5.4 min.", "PBEsol+U single point (36 atoms, 180 k-points, spin-polarised): 1.9 min on 16 vCPUs (Intel Xeon).", "PBEsol+U search for the lowest filling of the orbitals (36 atoms, 6 k-points, spin-polarised, light settings): 73 s on 4 vCPUs (Intel Xeon).", "PBEsol+U relaxation (36 atoms, 90 k-points, spin-polarised, 6 steps): 90 s on 16 vCPUs (Intel Xeon).", "PBEsol+U single point with band energies, 3 runs (36 atoms, 180 k-points, spin-polarised): from 56 s (bands at 25 k-points) to 2.7 min (bands at 134 k-points) on 16 vCPUs (Intel Xeon), summing to 4.7 min.", "Together these used 2.6 vCPU-hours."]}}